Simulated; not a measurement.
{"formula": "La3Ni2Ru", "space_group": "P4/mmm", "property": "Bader charges", "method": {"name": "r²SCAN, with Bader's analysis of the density", "program": "our DFT code", "known_error": "In our tests on over 100 crystals, our DFT code's and VASP's mean charges of an element differed by 0.01 e in the median, and by about 0.3 e at most, in perchlorates, where our DFT code's match a calculation with all the electrons."}, "notes": ["A Bader charge is not an oxidation state: in a salt it's usually smaller, and in an alloy it also counts how the atoms share the space.", "Our own script averages the atoms' charges, and gives any maximum of the density on a bond between two like atoms of a non-metal or metalloid to those atoms.", "Electrons between the atoms, as in an electride, count as an atom's unless the density has a maximum there."], "values": {"mean_charges_e": {"La": 1.19, "Ni": -1.09, "Ru": -1.37}, "mean_basin_volumes_Å3": {"La": 21.7, "Ni": 21.4, "Ru": 24.9}}, "structure": {"cell": {"a": 3.514, "c": 10.755}, "sites": [["La", "1a", 0, 0, 0], ["La", "2g", 0, 0, 0.3338], ["Ni", "2h", 0.5, 0.5, 0.1593], ["Ru", "1d", 0.5, 0.5, 0.5]], "relaxed_in": "r²SCAN", "starting_structure": "a calculated one from the Alexandria database"}, "ground_state": {"method": "r²SCAN", "program": "our DFT code", "energy_above_hull_meV_per_atom": 123, "magnetic_order": "none"}, "repeats": [{"of": "Bader's analysis", "report": ["The program critic2 divided VASP's r²SCAN density of our DFT code's structure among the atoms by Bader's method.", "Bader charges, in e, as each element's mean: La +1.18, Ni −1.08 and Ru −1.36."]}], "run_times": {"this_property": ["Our DFT code, r²SCAN single point with Bader charges (6 atoms, 726 k-points): 37 s on 4 vCPUs (Intel Xeon)."]}}